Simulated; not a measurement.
{"formula": "Mg6Pd5Sn", "space_group": "Immm", "property": "Bader charges", "method": {"name": "r²SCAN, with Bader's analysis of the density", "program": "our DFT code", "known_error": "In our tests on over 100 crystals, our DFT code's and VASP's mean charges of an element differed by 0.01 e in the median, and by about 0.3 e at most, in perchlorates, where our DFT code's match a calculation with all the electrons."}, "notes": ["Sites are numbered by element in the order of the structure's list, and are given only where an element's atoms differ by 0.05 e or more.", "A Bader charge is not an oxidation state: in a salt it's usually smaller, and in an alloy it also counts how the atoms share the space.", "Our own script averages the atoms' charges, and gives any maximum of the density on a bond between two like atoms of a non-metal or metalloid to those atoms.", "Electrons between the atoms, as in an electride, count as an atom's unless the density has a maximum there.", "The values leave out spin–orbit coupling."], "values": {"mean_charges_e": {"Mg": 1.58, "Pd": -1.68, "Sn": -1.09}, "charges_of_unlike_sites_e": {"Pd1": -1.7, "Pd2": -1.77, "Pd3": -1.58}, "mean_basin_volumes_Å3": {"Mg": 5.7, "Pd": 27.3, "Sn": 29.7}}, "structure": {"cell": {"a": 4.489, "b": 6.624, "c": 13.486}, "sites": [["Mg", "4g", 0, 0.2239, 0], ["Mg", "8l", 0, 0.2638, 0.3256], ["Pd", "2b", 0, 0.5, 0.5], ["Pd", "4i", 0, 0, 0.1686], ["Pd", "4j", 0.5, 0, 0.3412], ["Sn", "2c", 0.5, 0.5, 0]], "relaxed_in": "r²SCAN", "starting_structure": "a calculated one from the Alexandria database"}, "ground_state": {"method": "r²SCAN", "program": "our DFT code", "energy_above_hull_meV_per_atom": 32, "magnetic_order": "none"}, "run_times": {"this_property": ["Our DFT code, r²SCAN single point with Bader charges (12 atoms, 480 k-points): 13 s on 16 vCPUs (AMD EPYC)."]}}